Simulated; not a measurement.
{"formula": "Ca3Pd5In6", "space_group": "Pmmn", "property": "plasma frequency and Fermi velocity", "method": {"name": "r²SCAN", "program": "The DFT code and BoltzTraP2 26.3.1", "known_error": "In our tests on 28 metals, its plasma frequencies missed the measured ones by 13% in the median and were mostly too high, most of all in the magnets Fe and FeSn, at 1.7 and 2.6 times the measured."}, "notes": ["BoltzTraP2 interpolated the bands from 2940 irreducible k-points. The sums over the Fermi surface are at 300 K, without spin–orbit coupling. The plasma frequency is Drude's, unscreened. All electrons are taken to have one mean free path λ, which isn't calculated. Correlations that make electrons heavier are left out."], "structure": {"origin_choice": 2, "cell": {"a": 4.512, "b": 13.601, "c": 9.802}, "sites": [["Ca", "2a", 0.25, 0.25, 0.2249], ["Ca", "4e", 0.25, 0.5489, 0.2518], ["Pd", "2a", 0.25, 0.25, 0.7069], ["Pd", "4e", 0.25, 0.1365, 0.9513], ["Pd", "4e", 0.25, 0.5907, 0.6395], ["In", "2b", 0.25, 0.75, 0.1002], ["In", "2b", 0.25, 0.75, 0.4651], ["In", "4e", 0.25, 0.0954, 0.5164], ["In", "4e", 0.25, 0.5683, 0.9153]], "relaxed_in": "r²SCAN", "starting_structure": "a calculated one from the Alexandria database"}, "values": {"plasma_frequency_eV": 4.05, "rms_fermi_velocity_1e5_m_per_s": 5.12, "resistivity_times_mean_free_path_1e-16_ohm_m2": 16.8, "lowest_plasma_frequency_eV": 2.9, "highest_plasma_frequency_eV": 5.1, "resistivity_times_mean_free_path_along_best_axis_1e-16_ohm_m2": 11.0, "resistivity_times_mean_free_path_along_worst_axis_1e-16_ohm_m2": 31.0}, "ground_state": {"method": "r²SCAN", "program": "dft", "energy_above_hull_meV_per_atom": 24, "magnetic_order": "none"}, "notes_on_the_results": {"notes": ["The plasma frequency is 5.10 eV along a, 3.85 along b and 2.90 along c, with a root mean square of 4.05. On their own k-mesh, these sums have 0.51 states per eV and atom at the Fermi level.", "The resistivity times λ is 11.0 × 10⁻¹⁶ Ω m² along a, 18.0 along b and 31.0 along c, with a harmonic mean of 16.8."]}, "run_times": {"this_property": ["r²SCAN single point with band energies, 18 runs (28 atoms, 72 k-points): from 55 s (bands at 30 k-points) to 5.3 min (bands at 490 k-points) on 16 vCPUs, summing to 52 min.", "BoltzTraP2, band interpolation and Boltzmann transport, 6 runs (28 atoms, 17 bands): from 2 s (30 irreducible k-points) to 64 s (2,940 irreducible k-points) on 4 vCPUs (AMD EPYC), summing to 84 s.", "Together these used 14 vCPU-hours."]}}